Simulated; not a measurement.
{"formula": "NaLiSc2F8", "space_group": "Cmmm", "property": "refractive index and optical absorption", "method": {"name": "r²SCAN by independent particles, moved to HSE06's gap, without excitons, local fields, phonons or spin–orbit coupling", "program": "dft", "known_error": "In our tests on 54 crystals with direct gaps over 1.2 eV, it missed the refractive index measured below the gap by 3% on average, while Abbe numbers were about a quarter too high, and absorption near the edge was often only half the measured."}, "notes": ["The onsets rest on HSE06's gap, which is too narrow in such halides, and leave out excitons, which lower a real edge and so take back part of that error. In our tests on five, that gap lay from 1.5 eV under the measured edge of absorption to 0.3 above it.", "The remaining notes are on the crystal's structure and ground state.", "The gap of a halide in r²SCAN is typically 25 to 35% too narrow, by our tests."], "values": {"refractive_index_at_long_wavelengths": 1.45, "electronic_permittivity": 2.11, "refractive_index_at_589_nm": 1.46, "refractive_index_at_589_nm_by_polarisation": {"along a": 1.49, "along b": 1.42, "along c": 1.47}, "birefringence_at_long_wavelengths": 0.075, "birefringence_at_589_nm": 0.078, "abbe_number": 81, "onset_of_direct_absorption_at_1_per_μm_eV": 8.71, "onset_above_band_gap_eV": 0.25, "onset_of_direct_absorption_at_10_per_μm_eV": 9.2, "direct_absorption_at_589_nm_per_μm": 0, "efficiency_of_an_ideal_solar_cell_0.5_μm_thick_by_direct_absorption_percent": 0.0}, "structure": {"cell": {"a": 6.7, "b": 6.972, "c": 6.478}, "sites": [["Na", "2a", 0, 0, 0], ["Li", "2d", 0, 0, 0.5], ["Sc", "4l", 0, 0.5, 0.2551], ["F", "4i", 0, 0.3206, 0], ["F", "4j", 0, 0.3115, 0.5], ["F", "8o", 0.2071, 0, 0.2693]], "relaxed_in": "r²SCAN", "starting_structure": "a calculated one from the Alexandria database"}, "ground_state": {"method": "r²SCAN", "program": "dft", "energy_above_hull_meV_per_atom": 49, "magnetic_order": "none"}, "notes_on_the_results": {"notes": ["Every transition is moved up by 1.76 eV, which makes the least direct gap 8.46 eV, as in HSE06. That is also its band gap.", "The transition across r²SCAN's least direct gap, at Γ, is forbidden or nearly so: its Kane energy 2|p|²/m is under 0.01 eV. The first transition at that point whose mean Kane energy is 1 eV or more lies 1.18 eV higher.", "The polarisations' onsets lie close together: their spread, from where one reaches 1 per μm to where all do, is 0.08 eV.", "Up to 15 eV, the mean ε₂, smoothed by 0.1 eV, has peaks of 2.6 at 9.7 eV, 3.3 at 12.0 eV, 3.7 at 12.8 eV and 1.1 at 14.1 eV."]}, "run_times": {"this_property": ["HSE06 single point (12 atoms, 32 k-points): 7 s on 16 vCPUs (Intel Xeon).", "r²SCAN single point with independent-particle optics (12 atoms, 108 k-points, 94 bands, k·p interpolation between the k-points): 80 s on 4 vCPUs (Intel Xeon).", "r²SCAN single point with independent-particle optics (12 atoms, 108 k-points, 1 k-point for the optics, 36 empty bands): 22 s on 4 vCPUs (Intel Xeon).", "Together these used 8.7 vCPU-minutes."]}}